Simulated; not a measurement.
{"material": "amorphous Sb₂₅Ge₇Te₆₈", "family": "selector and phase-change alloys", "design": {"base": "Te", "second": "Sb", "second_percent": 25, "third": "Ge", "third_percent": 7, "fourth": null, "fourth_percent": 0}, "nominal_atomic_percent": {"Ge": 7.0, "Sb": 25.0, "Te": 68.0}, "method": "One cell of this glass, which learned potentials quenched from the melt and DFT then relaxed. One cell's values scatter about the glass's. The melts were cooled under a load, which was chosen to bring six trial glasses near their measured densities. So fast a quench leaves more disorder than a real glass has, and the composition may really crystallise or unmix. The cells were relaxed in r²SCAN+rVV10 at one k-point, without spin, first by VASP and then more tightly by our DFT code, which moved this cell's atoms by up to 0.19 Å. The density, the neighbours, the spectrum and HSE06's levels are our DFT code's, of the cells as it left them. The moduli, the formation energy and any dielectric constant are VASP's, of the cells as VASP had left them. A cell counts as relaxed if no force is over 0.15 eV/Å. A learned potential proposes how the ions follow a strain or a field, and directions in which it slides are pinned. That can leave one cell's modulus a fifth too high. The moduli are Voigt's averages, an upper bound. Neighbours are counted within 0.4 Å of the sum of their covalent radii but not across four-membered rings, and their means are over the atoms. The mean bond length averages each kind of bond's median. The formation energy is from the elements' crystals and molecules, whose runs had their own cutoff and k-meshes, with no correction. The electrons' responses are plain r²SCAN's. The spectrum is our DFT code's, of independent electrons on a 2×2×2 mesh, with the empty bands raised by HSE06's shift. Tauc's line is fitted where α is 100,000 to 400,000 per cm. The index is at 1550 nm, from that spectrum alone. The index leaves out the defects' absorption, below the Tauc gap or under 0.25 eV in r²SCAN. From that cut up to the foot of the range of Tauc's fit, or to 0.2 eV above the cut if that is higher, ε₂ is capped by a curve of Tauc's form, (1 − cut/E)², which is scaled to meet the spectrum there, so that ε₂ falls to zero with no step. That shape is a choice. The cut, and the share of ε₂ that the cap keeps, are the whole glass's. A nearly gapless cell's index can be a fifth from the others'. In plain r²SCAN this cell's gap is 0.25 eV at Γ, but 0.02 eV on the spectrum's mesh, so a gap at Γ overstates its band gap.", "check_against_measurements": {"summary": "Against measurements on chalcogenide films and glasses, this method's mean error, and its root-mean-square error in a change, were: density 3% low and 4% (32 cases, and 1 with no value); Young's modulus 14% low and 20% (32 cases); index 7% high and 11% (18 cases); dielectric constant κ 4% high and 24% (8 cases, and 2 with no value); Tauc gap 22% low and 29% (27 cases). Over amorphous materials of all sorts, they were 1% high and 2% for 50 bond lengths, and 1% high and 13% for 53 coordination numbers. Between like materials the Tauc gap did no better than predicting no change. There were too few cases to judge dielectric constant κ. No formation energy or thermal conductivity was compared. The check didn't have the cap on the spectrum, or our DFT code's relaxation, spectra and levels, so the errors with those are untested.", "properties": {"density": {"bar": "met", "least_change_taken_as_resolved": "10%"}, "Young's modulus": {"bar": "missed, with an error in a change of 20%, against a bar of 13% and 44% for predicting no change", "least_change_taken_as_resolved": "22%"}, "refractive index": {"bar": "missed, with an error in a change of 11%, against a bar of 3.5% and 22% for predicting no change", "least_change_taken_as_resolved": "13%"}, "mean bond length": {"bar": "missed, with an error in a change of 2.7% among films, against a bar of 2% and 22% for predicting no change", "least_change_taken_as_resolved": "4%"}, "mean coordination number": {"bar": "missed, with an error in a change of 13% (15% among films), against a bar of 10% and 69% for predicting no change", "least_change_taken_as_resolved": "17%"}}, "failed": {"Tauc gap, between like materials": "an error in a change of 29%, against a bar of 9% and 24% for predicting no change"}}, "atoms_in_the_cell": {"Ge": 7, "Sb": 26, "Te": 70}, "density_g_per_cm3": 5.789, "youngs_modulus_gpa": null, "mean_coordination": 2.447, "mean_bond_length_angstrom": 2.837, "formation_energy_ev_per_atom": 0.027, "refractive_index": 4.882, "tauc_gap_ev": 0.572, "bulk_modulus_gpa": null, "shear_modulus_gpa": null, "hse06_gap_between_levels_at_gamma_ev": 0.361, "failures": ["It gave no response to a field. As VASP had left it, its gap in r²SCAN is under 0.25 eV, which is too narrow for a finite field."], "structure_from_the_learned_potential": {"cubic_cell_side_angstrom": 15.121, "positions_angstrom": {"Ge": [[3.875, 14.908, 12.495], [4.512, 7.378, 3.022], [8.094, 6.379, 11.347], [5.292, 3.014, 6.446], [1.126, 12.106, 8.121], [9.843, 1.163, 0.105], [1.833, 6.526, 14.73]], "Sb": [[2.49, 10.202, 0.294], [6.641, 2.652, 12.742], [5.325, 5.203, 13.405], [7.17, 14.431, 5.618], [3.469, 8.634, 11.709], [12.722, 11.423, 0.663], [9.652, 0.442, 3.963], [6.418, 11.583, 8.351], [11.406, 6.268, 5.052], [11.28, 0.484, 9.048], [0.422, 8.364, 7.25], [9.971, 12.792, 12.083], [8.194, 7.775, 4.445], [10.344, 8.71, 13.122], [4.69, 0.172, 8.967], [13.556, 4.264, 7.851], [3.807, 7.139, 6.579], [11.768, 7.426, 1.812], [10.943, 4.074, 11.32], [14.383, 8.238, 13.808], [7.051, 9.98, 12.565], [2.256, 2.526, 0.24], [13.431, 15.028, 1.764], [5.45, 10.832, 4.153], [12.68, 11.889, 7.063], [9.389, 12.803, 1.325]], "Te": [[8.051, 12.033, 3.957], [10.872, 3.702, 8.496], [7.778, 0.082, 1.313], [13.872, 4.278, 11.227], [14.362, 9.231, 1.478], [12.902, 7.096, 7.55], [14.36, 10.413, 8.991], [6.303, 8.938, 1.967], [2.811, 8.944, 4.14], [10.595, 9.576, 4.402], [9.171, 6.347, 6.731], [10.402, 7.243, 10.525], [8.405, 2.887, 4.659], [0.397, 13.707, 6.129], [2.471, 4.641, 12.93], [14.041, 10.007, 5.024], [0.539, 6.831, 3.424], [2.097, 3.813, 8.385], [1.252, 10.305, 12.854], [1.404, 6.851, 9.726], [5.868, 1.926, 4.024], [11.63, 14.966, 5.977], [6.174, 7.76, 10.219], [5.66, 5.842, 4.831], [7.711, 12.416, 14.022], [7.829, 3.95, 10.428], [12.164, 12.831, 3.192], [6.257, 14.046, 11.229], [11.857, 6.519, 14.203], [4.326, 12.281, 15.018], [3.081, 5.44, 1.864], [10.637, 9.888, 7.162], [13.826, 4.805, 2.572], [0.471, 0.822, 10.323], [10.137, 9.684, 0.994], [13.993, 7.062, 10.927], [4.718, 13.059, 6.298], [12.323, 3.573, 5.324], [8.075, 6.511, 13.946], [4.438, 5.469, 8.995], [8.686, 10.745, 10.379], [11.913, 1.363, 11.755], [4.402, 8.196, 14.35], [4.108, 12.945, 2.597], [0.312, 12.798, 0.82], [2.334, 0.775, 2.582], [0.987, 11.75, 4.263], [8.86, 0.24, 11.428], [3.015, 10.434, 7.769], [4.612, 0.998, 14.783], [14.96, 1.518, 14.247], [8.687, 13.027, 7.591], [15.026, 1.178, 3.827], [11.38, 2.021, 2.161], [0.345, 14.006, 13.46], [1.476, 5.334, 5.881], [9.458, 5.817, 2.601], [6.998, 1.393, 7.856], [14.71, 4.758, 15.044], [1.916, 13.513, 10.161], [14.01, 0.912, 8.06], [4.638, 11.22, 11.679], [9.046, 3.531, 14.348], [12.171, 13.012, 9.879], [5.586, 4.448, 0.983], [4.047, 2.098, 10.996], [2.956, 1.647, 6.81], [6.478, 9.207, 6.698], [12.699, 10.263, 12.589], [11.399, 14.188, 14.492]]}}, "structure_relaxed_by_dft": {"cubic_cell_side_angstrom": 15.349, "positions_angstrom": {"Ge": [[4.006, 15.244, 12.41], [4.47, 7.479, 3.135], [8.151, 6.514, 11.577], [5.325, 3.089, 6.453], [1.249, 11.933, 8.317], [9.961, 1.34, 0.236], [1.786, 6.524, 14.945]], "Sb": [[2.551, 10.213, 0.37], [6.724, 2.714, 12.91], [5.322, 5.226, 13.606], [7.362, 14.676, 5.954], [3.358, 9.064, 11.811], [13.013, 11.777, 0.669], [9.911, 0.465, 4.043], [6.433, 11.742, 8.524], [11.791, 6.35, 5.236], [11.468, 0.421, 9.239], [0.424, 7.853, 7.312], [10.115, 13.035, 12.112], [8.272, 7.698, 4.363], [10.523, 8.761, 13.321], [4.674, 0.294, 8.942], [13.661, 3.993, 8.088], [4.43, 7.774, 6.822], [11.936, 7.655, 1.718], [11.04, 4.117, 11.507], [14.645, 8.448, 13.959], [7.072, 10.389, 12.983], [2.477, 2.425, 0.305], [13.699, 0.052, 1.699], [5.577, 10.849, 4.111], [12.97, 11.871, 7.136], [9.608, 13.077, 0.961]], "Te": [[8.162, 12.166, 3.786], [10.928, 3.706, 8.689], [7.969, 0.025, 1.351], [13.915, 4.259, 11.551], [14.522, 9.529, 1.514], [13.111, 6.947, 7.865], [14.562, 10.48, 9.086], [6.169, 9.035, 1.909], [2.851, 9.139, 4.297], [10.283, 10.275, 4.382], [9.403, 6.487, 6.691], [10.518, 7.254, 10.746], [8.485, 2.883, 4.612], [0.681, 13.488, 6.265], [2.488, 4.646, 13.163], [13.94, 10.081, 5.073], [0.514, 7.08, 3.398], [2.109, 3.905, 8.463], [1.243, 10.617, 13.187], [1.425, 6.838, 9.895], [5.934, 1.922, 4.098], [11.783, 15.195, 6.041], [6.177, 8.002, 10.572], [5.821, 5.979, 4.887], [7.672, 12.909, 14.195], [7.8, 4.151, 10.573], [12.342, 13.236, 3.102], [6.374, 14.3, 11.179], [12.116, 6.65, 14.399], [4.354, 12.328, 0.109], [3.111, 5.53, 1.923], [10.955, 9.83, 7.056], [14.041, 5.127, 2.532], [0.17, 0.456, 10.546], [10.35, 9.886, 0.935], [14.307, 7.075, 11.227], [4.945, 13.296, 6.502], [12.439, 3.612, 5.482], [8.094, 6.751, 14.144], [4.708, 5.989, 9.181], [8.707, 10.888, 10.698], [12.347, 1.457, 11.854], [4.259, 8.285, 14.399], [4.309, 13.031, 2.787], [0.346, 13.122, 0.925], [2.382, 0.676, 2.615], [0.724, 11.672, 4.213], [8.899, 0.217, 11.456], [3.276, 10.367, 8.451], [4.74, 0.884, 14.811], [0.076, 1.489, 14.407], [8.811, 13.077, 7.775], [15.315, 1.4, 3.662], [11.582, 2.121, 2.279], [0.658, 14.196, 13.744], [1.45, 5.406, 6.077], [9.801, 5.868, 2.715], [7.086, 1.476, 7.923], [14.877, 4.693, 15.297], [2.04, 13.787, 10.03], [14.141, 0.771, 8.122], [4.676, 11.581, 12.102], [9.036, 3.601, 14.644], [12.233, 13.155, 10.129], [5.564, 4.5, 0.974], [4.126, 2.248, 10.985], [2.95, 1.734, 6.862], [6.883, 9.258, 7.04], [12.869, 10.329, 12.772], [11.403, 14.653, 14.517]]}}, "structure_as_vasp_had_left_it": {"cubic_cell_side_angstrom": 15.35, "positions_angstrom": {"Ge": [[4.04, 15.234, 12.422], [4.44, 7.476, 3.082], [8.151, 6.504, 11.585], [5.445, 3.113, 6.479], [1.19, 12.035, 8.367], [10.0, 1.318, 0.233], [1.767, 6.513, 14.873]], "Sb": [[2.504, 10.28, 0.305], [6.745, 2.698, 12.926], [5.317, 5.215, 13.593], [7.359, 14.667, 5.899], [3.386, 9.055, 11.75], [13.034, 11.752, 0.695], [9.946, 0.423, 4.073], [6.418, 11.741, 8.482], [11.72, 6.38, 5.217], [11.504, 0.447, 9.237], [0.356, 8.0, 7.35], [10.154, 13.018, 12.115], [8.216, 7.7, 4.401], [10.499, 8.775, 13.355], [4.718, 0.286, 8.943], [13.667, 4.079, 8.068], [4.283, 7.682, 6.794], [11.959, 7.635, 1.743], [11.04, 4.113, 11.532], [14.642, 8.45, 13.953], [7.104, 10.345, 12.919], [2.477, 2.419, 0.312], [13.721, 0.029, 1.731], [5.534, 10.853, 4.088], [12.933, 11.874, 7.143], [9.642, 13.059, 0.996]], "Te": [[8.141, 12.158, 3.757], [10.947, 3.726, 8.7], [8.0, 0.013, 1.354], [13.918, 4.263, 11.581], [14.536, 9.495, 1.54], [13.062, 7.011, 7.868], [14.534, 10.497, 9.121], [6.175, 9.024, 1.896], [2.846, 9.136, 4.27], [10.243, 10.204, 4.402], [9.353, 6.479, 6.721], [10.526, 7.252, 10.778], [8.562, 2.869, 4.653], [0.524, 13.585, 6.324], [2.484, 4.587, 13.149], [13.995, 10.078, 5.089], [0.484, 7.043, 3.372], [2.162, 3.976, 8.456], [1.232, 10.618, 13.096], [1.391, 6.883, 9.914], [5.998, 1.941, 4.106], [11.845, 15.202, 6.067], [6.227, 7.998, 10.521], [5.698, 5.939, 4.875], [7.74, 12.854, 14.181], [7.815, 4.134, 10.577], [12.362, 13.203, 3.145], [6.411, 14.286, 11.183], [12.113, 6.654, 14.407], [4.406, 12.312, 0.02], [3.051, 5.535, 1.882], [10.93, 9.797, 7.079], [14.066, 5.04, 2.528], [0.227, 0.558, 10.587], [10.362, 9.862, 0.967], [14.269, 7.094, 11.247], [4.925, 13.3, 6.474], [12.425, 3.648, 5.482], [8.087, 6.712, 14.164], [4.648, 5.931, 9.192], [8.739, 10.909, 10.651], [12.378, 1.457, 11.88], [4.194, 8.258, 14.37], [4.317, 13.045, 2.702], [0.385, 13.07, 0.945], [2.398, 0.69, 2.655], [0.793, 11.712, 4.327], [8.941, 0.209, 11.461], [3.208, 10.461, 8.362], [4.753, 0.88, 14.833], [0.049, 1.467, 14.457], [8.806, 13.049, 7.723], [15.326, 1.427, 3.686], [11.621, 2.087, 2.288], [0.648, 14.162, 13.767], [1.412, 5.487, 6.094], [9.783, 5.871, 2.745], [7.158, 1.424, 7.929], [14.795, 4.652, 15.25], [2.048, 13.823, 10.108], [14.199, 0.836, 8.159], [4.703, 11.576, 12.074], [9.088, 3.593, 14.651], [12.273, 13.167, 10.094], [5.532, 4.507, 0.973], [4.183, 2.244, 10.994], [3.036, 1.804, 6.86], [6.74, 9.24, 6.968], [12.842, 10.354, 12.802], [11.46, 14.63, 14.534]]}}, "notes_on_the_results": {"why_null": "Values of youngs_modulus_gpa, bulk_modulus_gpa and shear_modulus_gpa that aren't known to be sound are left out."}, "run_times": ["melt and quench on a learned NEP in LAMMPS, and an anneal on PET-MAD-S 1.6, 6 runs (97 to 103 atoms): 780 to 1,271 s each on 4 vCPUs (AMD EPYC).", "r²SCAN+rVV10 relaxation in our DFT code, 4 runs (97 to 103 atoms): 154 to 393 s each on 8 vCPUs (AMD EPYC).", "r²SCAN optical spectrum and HSE06 levels in our DFT code, 4 runs (97 to 103 atoms): 118 to 173 s each on 16 vCPUs (AMD EPYC)."]}